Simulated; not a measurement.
{"formula": "Mg3Au", "space_group": "P6_3cm", "property": "orbital make-up of the electronic states", "method": {"name": "r²SCAN, with Löwdin's projections of the states", "program": "our DFT code", "known_error": "In our tests on 61 crystals, our DFT code and VASP agreed within 0.05 eV on a centre and 1 point on a share nine times in ten, but another choice of orbitals often changes a share by 10 to 60% of itself, and typically moves a centre by 0.1 eV, or by 0.3 for an early metal's d and 0.7 for a metal's p."}, "notes": ["Our DFT code projects the states on free atoms' orbitals, made orthogonal by Löwdin's method, and our own script averages over energy, so counts and shares are approximate.", "A shell's centre is the mean energy of the middle 80% of its filled states, over all its element's atoms, and its marks are the means around their 10% and 90% points. Its count includes its share of the bonds, so a formally empty shell has one too.", "Energies are from the Fermi level, and states are counted down to −12 eV. A shell may have gaps between its marks, so its centre is a mean and needn't be a level. Weight in a distant band can pull a mark far out, and the centre too.", "Densities of states are of both spins, and are converged to about 5%, except beside narrow peaks and in dips. Those at the Fermi level are averaged over about 0.1 eV, so beside a steep edge they take in its tail.", "These states are calculated without spin–orbit coupling, which would split Au 5d."], "caution": "Some of these results are doubtful; see the notes after them.", "values": {"filled_shells": {"Au 5d": {"electrons_per_atom": 9.8, "centre_eV": -5.28, "lower_mark_eV": -5.6, "upper_mark_eV": -4.9}}, "states_at_the_fermi_level_per_eV_per_atom": 0.28, "mean_states_per_eV_per_atom_in_ranges_from_the_fermi_level": {"−1.5 to 0 eV": 0.35, "−0.3 to 0 eV": 0.27, "0 to 0.3 eV": 0.28, "0 to 1.5 eV": 0.26}, "shares_at_the_fermi_level_percent": {"Au 5d": 2, "the rest": 98}, "states_at_the_fermi_level_per_eV_per_atom_of_its_element": {"Au 5d": 0.026}}, "structure": {"cell": {"a": 8.054, "c": 8.493}, "sites": [["Mg", "2a", 0, 0, 0], ["Mg", "4b", "1/3", "2/3", 0.1143], ["Mg", "6c", 0.2821, 0, 0.2406], ["Mg", "6c", 0.3742, 0, 0.8972], ["Au", "6c", 0.3288, 0, 0.5688]], "relaxed_in": "r²SCAN", "starting_structure": "a calculated one from the Materials Project"}, "ground_state": {"method": "r²SCAN", "program": "our DFT code", "energy_above_hull_meV_per_atom": 0, "magnetic_order": "none"}, "notes_on_the_results": {"notes": ["Within 1.5 eV of the Fermi level the density of states, per eV and atom and averaged over about 0.1 eV, is highest (0.45) at −0.45 eV. It stays above half of that from −2.73 to +0.42 eV, which reaches beyond those 1.5 eV. Within 1.5 eV of the Fermi level it is lowest (0.20) at +0.65 eV.", "The rest of the states lies in shells that aren't named, such as most elements' outer s, or in no orbital, as between the atoms. At the Fermi level it is so large that the named shells are a poor description. Most metals' empty p shells aren't projected on, so their neighbours' counts and shares take in part of that weight."]}, "run_times": {"this_property": ["Our DFT code, r²SCAN single point with density of states (24 atoms, 5×5×5 k-mesh, 800-point k-mesh for the density of states): 86 s on 16 vCPUs (AMD EPYC)."]}}